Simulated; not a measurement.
{"formula": "AgIn4GaSe8", "space_group": "P-42m", "property": "refractive index and optical absorption", "method": {"name": "r²SCAN+rVV10 by independent particles, moved to HSE06's gap, without excitons, local fields, phonons or spin–orbit coupling", "program": "dft", "known_error": "In our tests on 54 crystals with direct gaps over 1.2 eV, it missed the refractive index measured below the gap by 3% on average, while Abbe numbers were about a quarter too high, and absorption near the edge was often only half the measured."}, "notes": ["The onsets share the error of HSE06's gap. In our tests on 80 compounds of Cu or Ag, HSE06 missed the measured gap by 0.35 eV on average, and was usually too narrow.", "The remaining notes are on the crystal's structure and ground state.", "r²SCAN+rVV10 puts Cu's and Ag's filled d levels too high, so such a compound's gap is typically 0.6 to 1.1 eV too narrow, and can close."], "caution": "Some of these results are doubtful; see the notes after them.", "values": {"refractive_index_at_long_wavelengths": 2.65, "electronic_permittivity": 7.01, "refractive_index_at_589_nm": 2.89, "refractive_index_at_589_nm_by_polarisation": {"across c": 2.83, "along c": 3.0}, "birefringence_at_long_wavelengths": 0.046, "birefringence_at_589_nm": 0.165, "abbe_number": null, "onset_of_direct_absorption_at_1_per_μm_eV": 1.44, "onset_above_band_gap_eV": 0.15, "onset_of_direct_absorption_at_10_per_μm_eV": 2.83, "direct_absorption_at_589_nm_per_μm": 4.3, "efficiency_of_an_ideal_solar_cell_0.5_μm_thick_by_direct_absorption_percent": 27.5}, "structure": {"cell": {"a": 5.795, "c": 11.533}, "sites": [["Ag", "1a", 0, 0, 0], ["In", "4m", 0, 0.5, 0.2522], ["Ga", "1b", 0.5, 0.5, 0.5], ["Se", "4n", 0.2401, 0.2401, 0.3986], ["Se", "4n", 0.2731, 0.2731, 0.8795]], "relaxed_in": "r²SCAN+rVV10", "starting_structure": "a calculated one, made by putting other elements into a structure from the Materials Project or the Crystallography Open Database and relaxing it with the learned potential PET-OMat"}, "ground_state": {"method": "r²SCAN+rVV10", "program": "dft", "energy_above_hull_meV_per_atom": 11, "magnetic_order": "none"}, "notes_on_the_results": {"notes": ["Every transition is moved up by 0.52 eV, which makes the least direct gap 1.38 eV, as in HSE06. The band gap in HSE06 is 1.29 eV, and without phonons nothing is absorbed between the two.", "The transition across r²SCAN+rVV10's least direct gap, at Γ, is allowed: its Kane energy 2|p|²/m is 2.63 eV, as a mean over polarisations (3.9 across c and 0.00 along c). That is summed over the 2 transitions within about 0.03 eV of the lowest.", "Some polarisation reaches 1 per μm at 1.41 eV, and at 1.74 eV all of them do, a spread of 0.33 eV. By axis, it is first reached at 1.41 eV across c and 1.74 eV along c.", "Up to 8 eV, the mean ε₂, smoothed by 0.1 eV, has a peak of 9.8 at 5.5 eV.", "Light of 589 nm lies above the direct gap, so the index there is the real part of a complex one, which we haven't tested and which can change fast with the wavelength. The mean index rises by 0.1043 from 656 to 486 nm, for an Abbe number of 18.1, which doesn't count, since the crystal absorbs at or near those wavelengths.", "Sunlight (AM1.5G) offers 36.0 mA/cm² above the band gap of 1.29 eV, of which a film 500 nm thick on a mirror, with no reflection at its front, absorbs 30.1 by direct transitions. With only the radiative loss of a perfect absorber with that gap, a film's efficiency would be 27.5%."]}, "run_times": {"this_property": ["HSE06 single point with band energies (14 atoms, 75 k-points, bands at 5 k-points): 91 s on 16 vCPUs (AMD EPYC).", "r²SCAN+rVV10 single point with independent-particle optics, 2 runs (14 atoms, 100 k-points): 60 s (1 k-point for the optics, 22 empty bands) and 17 min (70 empty bands, k·p interpolation between the k-points) on 4 vCPUs (AMD EPYC).", "Together these used 96 vCPU-minutes."]}}